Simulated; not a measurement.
{"material": "amorphous Si₂₂Ge₂₀Te₅₈", "nominal_atomic_percent": {"Ge": 20.0, "Si": 22.0, "Te": 58.0}, "how_its_cells_were_made": "A learned potential (a NEP) cooled 6 melts of about 100 atoms (starting temperature 1200 K) at 0.7 K/ps, under 0.3 GPa, and another, PET-MAD, annealed them. VASP, in r²SCAN+rVV10 without spin, then relaxed each glass's atoms and volume at 0 K. The melts were cooled under a load, which was chosen to bring six trial glasses near their measured densities. So fast a quench leaves more disorder than a real glass has, and the composition may really crystallise or unmix.", "cell": "Number 4 of 6. One cell's values scatter about the glass's.", "atoms_in_the_cell": {"Ge": 20, "Si": 22, "Te": 58}, "structure": {"method": "A learned potential's quench, last relaxed in r²SCAN+rVV10 by our DFT code.", "cubic_cell_side_angstrom": 14.879, "positions_angstrom": {"Ge": [[9.38, 12.64, 8.81], [8.18, 12.58, 3.73], [10.24, 8.08, 14.22], [3.84, 9.63, 6.64], [7.75, 12.53, 13.56], [14.0, 1.68, 8.29], [11.57, 14.28, 13.72], [13.22, 3.05, 4.57], [8.26, 0.8, 1.12], [9.11, 2.75, 12.91], [1.54, 3.88, 3.42], [2.33, 1.47, 10.25], [10.1, 8.32, 10.54], [8.92, 4.57, 11.13], [12.21, 4.24, 2.53], [5.96, 14.49, 12.83], [8.77, 0.06, 7.75], [5.52, 0.8, 5.03], [13.23, 9.29, 5.05], [13.2, 5.81, 0.7]], "Si": [[12.24, 5.66, 12.36], [3.47, 9.27, 14.16], [2.14, 8.71, 11.51], [4.23, 10.87, 0.82], [1.39, 7.28, 8.71], [0.21, 0.01, 3.06], [5.26, 0.51, 8.8], [11.92, 14.2, 11.27], [9.91, 10.58, 11.31], [0.84, 13.31, 14.41], [1.34, 12.0, 5.06], [10.87, 8.11, 2.68], [9.67, 1.73, 4.77], [6.66, 2.03, 9.95], [14.28, 14.08, 11.48], [4.67, 4.08, 1.58], [10.15, 8.43, 8.09], [9.38, 13.93, 14.8], [3.75, 6.21, 1.38], [5.51, 1.94, 13.45], [4.01, 9.92, 2.96], [7.42, 2.57, 14.64]], "Te": [[0.65, 9.5, 9.68], [8.93, 10.55, 7.34], [6.31, 13.77, 7.13], [10.7, 9.94, 4.39], [0.21, 3.46, 10.15], [3.45, 1.9, 7.78], [14.14, 13.1, 1.51], [11.56, 0.84, 9.28], [0.51, 0.69, 13.23], [8.03, 3.74, 8.75], [10.71, 5.33, 14.39], [3.54, 2.42, 0.03], [8.66, 7.98, 1.59], [12.66, 8.54, 0.91], [4.08, 3.47, 3.96], [8.2, 0.63, 11.45], [5.51, 10.66, 4.81], [5.43, 9.33, 8.65], [11.41, 6.16, 4.16], [11.17, 3.09, 6.29], [4.07, 10.29, 11.96], [0.34, 2.18, 1.77], [8.7, 6.89, 6.68], [7.11, 4.59, 1.18], [14.81, 11.83, 12.55], [10.34, 1.96, 2.34], [8.27, 7.07, 11.94], [0.54, 14.4, 9.22], [7.68, 11.7, 10.85], [9.89, 14.11, 5.41], [11.35, 4.6, 10.27], [1.53, 10.07, 3.42], [4.64, 7.03, 14.05], [2.35, 14.17, 4.21], [4.91, 7.56, 3.17], [3.34, 13.19, 0.17], [2.25, 7.48, 6.33], [12.61, 8.53, 7.65], [12.43, 8.11, 11.78], [2.85, 6.46, 10.62], [1.04, 8.7, 13.84], [10.25, 10.99, 13.7], [1.28, 6.1, 1.94], [13.42, 0.45, 4.89], [13.75, 11.99, 5.49], [4.33, 14.0, 10.73], [7.43, 2.69, 5.39], [14.21, 5.73, 8.63], [6.48, 14.47, 2.65], [5.08, 3.36, 11.41], [0.39, 4.31, 5.72], [14.46, 5.03, 13.33], [6.39, 6.81, 8.27], [6.71, 10.73, 0.32], [11.72, 11.9, 9.93], [2.57, 11.79, 7.26], [11.57, 2.02, 13.47], [10.12, 12.51, 1.86]]}}, "density": {"method": "The volume that VASP's r²SCAN+rVV10 gave after the learned potential's quench.", "known_error": "It was about 4% under the measured density in 32 chalcogenide glasses and films.", "g_per_cm3": 4.77}, "thermal_conductivity": {"method": "Calculated by the harmonic theory of Allen and Feldman, in r²SCAN+rVV10 without spin, by our plane-wave PAW DFT code. That relaxed the cell's atoms again at its volume, to 0.003 eV/Å, and found its force constants by perturbation theory, at 300 eV and Γ. They were interpolated to 4×4×4 wavevectors. The long-ranged forces of the Born charges are left out in this cell, where the filled and empty levels at that k-point, which may be a defect's, lie within 0.5 eV, and the levels there are smeared by 0.05 eV. A mode's diffusivity sums its couplings to the others by the heat flux, and we gave that sum's delta function a Gaussian's standard deviation of 0.34 meV, which is four spacings of the lower half of the modes. The modes have Bose–Einstein statistics, and the structure is frozen at every temperature. Anharmonicity, the long free paths of sound waves, any electrons' heat and a film's interfaces are left out.", "known_error": "It usually reads low, and it failed its check on changes. For about 35 chalcogenide glasses and films at room temperature, it gave a median of about 0.75 of the measured value, and 0.6 to 1.15 for eight in ten. Most bulk selenides read about 0.7, as did Ge₂Sb₂Te₅, the best-measured film, while one laboratory's films and two Te-rich glasses mostly read high. It followed the changes among bulk Ge–Ga–Se glasses, but among like tellurides it did worse than assuming none. Other temperatures are unchecked, and many such glasses soften or crystallise below 600 K.", "at_300_k_w_per_m_k": 0.132, "along_x_y_and_z_at_300_k_w_per_m_k": [0.124, 0.135, 0.136], "by_temperature_w_per_m_k": {"100 K": 0.122, "150 K": 0.128, "200 K": 0.13, "250 K": 0.131, "300 K": 0.132, "400 K": 0.133, "500 K": 0.133, "600 K": 0.133}}, "run_times": ["r²SCAN+rVV10 relaxation, perturbation theory and Allen–Feldman sums in our DFT code (100 atoms): 1,057 s on 16 vCPUs (AMD EPYC)."]}